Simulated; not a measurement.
{"formula": "ScPd2Al4", "space_group": "Pnma", "property": "relaxed structure and formation energy", "method": {"name": "r²SCAN", "program": "dft", "known_error": "On alloys and other crystals with few anions or none in our tests, it missed measured formation enthalpies by 0.05 eV per atom and volumes by 1.5% on average. Its competing phases and elements may have used any of our builds. Put on one zero, their energies agreed within 0.13 meV per atom in nine of ten, but about one magnetic run in fifty ended in another state."}, "notes": ["The hull is built from a list of measured and predicted phases of these elements, in the same method. Most of those were relaxed by a learned potential and then loosely by DFT, which in a few left the potential's cell as it was.", "In our tests the cohesive energies of 22 transition metals missed by 0.4 eV per atom on average, and a compound carries its elements' errors in proportion.", "The states at the Fermi level are averaged over about 0.1 eV.", "A label such as Pd1 counts that element's sites, in the structure's order.", "The formation energy is relative to hcp Sc (ferromagnetic in r²SCAN, unlike the real metal; the moments lower that metal by about 40 meV per Sc atom), fcc Pd (ferromagnetic in r²SCAN, unlike the real metal; the moments lower that metal by about 10 meV per Pd atom) and fcc Al.", "Our list of phases has no other structure of this formula, so none was compared."], "structure": {"cell": {"a": 16.821, "b": 4.208, "c": 6.552}, "sites": [["Sc", "4c", 0.1414, 0.25, 0.0219], ["Pd", "4c", 0.2154, 0.25, 0.538], ["Pd", "4c", 0.4608, 0.25, 0.743], ["Al", "4c", 0.0681, 0.25, 0.486], ["Al", "4c", 0.3069, 0.25, 0.2398], ["Al", "4c", 0.3133, 0.25, 0.8289], ["Al", "4c", 0.4653, 0.25, 0.3533]], "relaxed_in": "r²SCAN", "before_relaxation": {"source": "a guess, made by putting other elements into a known structure and scaling its cell", "space_group": "Pnma", "cell": {"a": 17.027, "b": 4.207, "c": 6.547}, "sites": [["Sc", "4c", 0.1415, 0.25, 0.0134], ["Pd", "4c", 0.2157, 0.25, 0.5277], ["Pd", "4c", 0.4627, 0.25, 0.7489], ["Al", "4c", 0.069, 0.25, 0.4855], ["Al", "4c", 0.3114, 0.25, 0.2297], ["Al", "4c", 0.3156, 0.25, 0.8194], ["Al", "4c", 0.4627, 0.25, 0.3513]]}}, "values": {"formation_energy_eV_per_atom": -0.736, "energy_above_hull_meV_per_atom": 45, "cohesive_energy_eV_per_atom": 4.54, "band_gap_eV": 0.0, "states_at_fermi_level_per_eV_per_atom": 0.4, "unenhanced_sommerfeld_coefficient_mJ_per_K2_per_mol_of_atoms": 0.93, "density_g_per_cm3": 5.24, "volume_Å3_per_atom": 16.56, "magnetic_order": "none", "dimensions_of_bonding": 3, "is_polar": false, "nearest_neighbours_Å": {"Pd–Al": 2.49, "Sc–Al": 2.93}, "neighbours": {"Sc": "10 Al at 2.93 to 3.28 Å and 6 Pd at 3.08 to 3.50 Å", "Pd1": "7 Al at 2.49 to 2.56 Å and 3 Sc (2 at 3.20 and 1 at 3.41 Å)", "Pd2": "7 Al at 2.52 to 2.68 Å and 2 Sc at 3.08 Å", "Al1": "4 Pd (1 at 2.50, 1 at 2.53 and 2 at 2.68 Å), 7 Al at 2.82 to 3.25 Å and 1 Sc at 3.28 Å", "Al2": "3 Pd (1 at 2.49 and 2 at 2.51 Å), 4 Al (1 at 2.69, 1 at 2.77 and 2 at 2.98 Å) and 3 Sc (2 at 2.93 and 1 at 3.13 Å)", "Al3": "4 Pd (1 at 2.52, 1 at 2.54 and 2 at 2.56 Å), 5 Al (1 at 2.69, 2 at 2.98 and 2 at 3.08 Å) and 3 Sc (2 at 3.01 and 1 at 3.16 Å)", "Al4": "3 Pd (2 at 2.52 and 1 at 2.55 Å), 6 Al at 2.77 to 3.25 Å and 3 Sc (2 at 2.98 and 1 at 3.07 Å)"}, "lowest_mixture_of_other_formulas": [{"formula": "Sc4Pd9Al24", "space_group": "P-1", "share_of_atoms": 0.48, "formation_energy_eV_per_atom": -0.713, "structure_is_by_analogy": true}, {"formula": "ScPdAl2", "space_group": "Cmcm", "share_of_atoms": 0.364, "formation_energy_eV_per_atom": -0.809, "structure_is_by_analogy": true}, {"formula": "PdAl", "space_group": "P2_13", "share_of_atoms": 0.156, "formation_energy_eV_per_atom": -0.926, "structure_is_from": "the Materials Project"}], "energy_above_that_mixture_meV_per_atom": 45}, "notes_on_the_results": {"notes": ["DFT reaches this structure both by itself and after a learned potential has taken the relaxation's first steps. No distortion of lower symmetry was looked for, except any that an order of spins or orbitals brings, so the crystal may be unstable against one.", "No lower state came from starting with parallel or opposed spins."]}, "run_times": {"relaxation_and_ground_state": ["The learned potential PET-MAD, first guess at the structure, which DFT may not use (28 atoms): 13 s on 4 vCPUs (AMD EPYC).", "r²SCAN single point, 2 runs (28 atoms, 24 k-points, spin-polarised): 25 to 62 s each on 4 vCPUs (Intel Xeon).", "r²SCAN single point, 12 runs: from 4 s (28 atoms, 84 k-points, light settings) to 79 s (56 atoms, 48 k-points, spin-polarised, light settings) on 16 vCPUs, summing to 7.0 min.", "r²SCAN relaxation, 2 runs (28 atoms): 16 s (100 k-points, 6 steps) and 33 s (32 k-points, 4 steps) on 16 vCPUs.", "r²SCAN single point with band energies (28 atoms, 100 k-points, bands at 126 k-points): 46 s on 16 vCPUs (Intel Xeon).", "Together these used 2.4 vCPU-hours."]}}